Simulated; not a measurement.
{"film": "ScSi", "face": "ScSi(010)", "precursor": "Sc(acac)3", "co_reactants": ["SiH4"], "abbreviations": {"Hacac": "acetylacetone (enol), C5H8O2", "acac": "acetylacetonate, C5H7O2"}, "about": "A calculated cycle of thermal atomic layer deposition (ALD), in growth on one face of the film itself, so it says nothing of nucleation on another material. Its values are calculated, and use a measurement only where they say so. The precursor and the process may never have been tried, and volatility wasn't calculated. * marks an adsorbed species, (g) a gas and (s) a solid. Formulas show which atoms are joined, and no multiple bonds.", "caveat": "In rev-vdW-DF2's tests of this slab with Cl, CO and an adatom, a finer k-mesh than the energies' moved an energy of adsorption by up to 0.01 eV (0.6%), a wider cell (where the site was the same) by 0.007 eV (0.3%), and more held layers by 0.02 eV (1.1%), where the percentages are of those energies' mean size. Its low work function can bring the program's warning of density in the vacuum, but 7.5 Å more vacuum moved the energies of HN(CH₃)₂, CH₃ and Br by at most 0.001 eV (0.1% of their binding).", "series": ["Thermal ALD on ScSi(010) with SiH4, in which the metal's precursor changes", "Thermal ALD on ScSi(010) from Sc(acac)3, in which the co-reactant changes", "Thermal ALD from Sc(acac)3 and SiH4, in which the film or its face changes"], "conditions": "Sc(acac)3 at 10 Pa for 2 s, then SiH4 at 100 Pa for 10 s, each followed by 5 s in vacuum.", "method": {"slab": "The slab was cut from the crystal at rev-vdW-DF2's lattice (a = 3.975, b = 9.870, c = 3.658 Å), and is 7.6 Å thick, with its lowest 50% of atoms held and Sc and Si outermost. In rev-vdW-DF2 it had the lowest surface energy of 26 endings of 9 low-index faces that aren't polar, each in its smallest cell, at chemical potentials midway between those of the film's equilibria with its two neighbouring solids.", "dft": "Plane-wave PAW DFT in our DFT code. Each adsorbed fragment and each step was calculated alone on a slab about 11 to 14 Å wide. Learned potentials proposed poses and paths, and rev-vdW-DF2 gave the structures and the adsorbates' harmonic vibrations. r²SCAN+rVV10, optB88-vdW and RPBE are single points on those. optB88-vdW is close kin to rev-vdW-DF2, so their agreement shows little. RPBE has no dispersion, and can leave a molecule unbound on those structures, which acts as a false barrier to its landing, so its kinetics means little for bulky precursors.", "network": "The steps were listed by rule: the loss of each ligand, the scissions of small fragments, chosen transfers of H and of ligands, and the ways to volatile products. A step outside that list may be faster. A metal complex or silane that any of our cycles doses is taken only in the pose in which it lands, even where a step makes it on the face. Some have a form that is lower by 0.2 to about 2 eV, so such a step can be far too slow. A larger ligand breaks down only by the one or two routes that a rough search with the learned potential PET-MAD found easiest, and takes H in one order. That choice matters: for one Ru precursor, adding other cycles' carbon fragments cut the growth 7 to 600 times, and the precursor's own deposition thousands of times.", "rates": "Harmonic transition-state theory, on the adsorbates' own modes less a saddle's lowest, with those under 50 cm⁻¹ raised to that, and ideal gases with their full entropy. There's no tunnelling, and equivalent paths count once. Diffusion and a molecule's landing in its adsorbed state are assumed to have no barrier. An atom joins or leaves a solid, with no barrier, as a bare adatom. On a flat face a lone one usually lies well above the solid, so the last ligand may leave more easily at a real step or island. A metal atom can also do so with one of the face's O, as at a kink, and in a further run with one halogen. Either can give etching, which may or may not be real. Where DFT's layers of a compound film's own elements, or of Al or Zn, gather into islands, atoms also pass straight between those and the solids, which can speed etching as well as growth, though a step's values are a lone adatom's. Other atoms first have to leave theirs.", "simulation": "Our own mean-field rate equations, with 15 sites a nm² and nothing fitted to measurements, ran from the clean face for up to 100 cycles. Residues can go on building up for thousands, so even a growth that isn't marked as still changing may later fall, or stop. By-products never return, one with a metal, Si or B but no C or H leaves no faster than its vapour pressure in that functional allows (where it isn't also a reactant, and the calculated solids and 100 Pa of O2 can make it up; RPBE's is often many powers of ten above the others', and can give false etching), and the face keeps its structure. In a cycle, residues stay on top and block the face, and a solid that their chemical potentials favour is only noted. The precursor was also run by itself, on the steps that all its cycles on this face share, and once more with its metal's carbides, nitrides, oxides and phosphides free to grow and one atomic layer of the film within reach. Any carbon of its own can also become graphite, with no barrier, in a third such run, and in no other. In those three its own O, and its N except on a nitride, are crowded as its other fragments are. No other solid has a surface of its own, so the model can miss the growth of an oxide that ends a real window. The cycles ended sooner only where they repeated exactly, or were very slow to integrate. Any others are marked as still changing if their deposit varied by over 5% plus 0.005 atoms a nm² in the last 30, unless they swing. A swing's mean can depend on the time steps. The metal and each calculated compound of the film's two elements can grow, with no barrier to nucleation or to mixing, though a bare metal atom reaches a compound only through its pure solid, and one atomic layer of the earlier film can react in each cycle, or in the whole of a reactant's run by itself. Many windows rest on that depth. Si or B that nothing takes up stays adsorbed, so its dose limits itself by assumption. Bare foreign adatoms that are under 1e-20 a site name no solid, unless the face also holds islands of them, or bare carbon chains.", "crowding": "A fragment's binding weakens as in DFT's layers of it, or of one with the same two or more atoms other than H, and steeply beyond the densest, which a small cell can make too sharp for a large ligand. Any other, and NH3, is raised by the layer's spreading pressure times its van der Waals footprint, and if it's volatile by at most its binding. Any attraction in DFT's layers is left out, unless single atoms gather into islands. A gas with a calculated vapour pressure counts as volatile above 1e-4 Pa, a sharp switch that can itself start or stop the growth. Only this cycle's own layers lend their curves, so another cycle on this face may crowd the same fragment differently. A molecule that may lie on top of the layer takes almost no room, so one that evaporates slowly can pile up past a layer. A metal complex's saddle is raised as its reactants are, and any other by the mean of its two sides. There are no hydrogen bonds between unlike species, so NH3 and H2O are hindered too much. In 5678 of our rev-vdW-DF2 calculations of a fragment or a saddle in a layer of another, made after this rule was chosen, the mean rise was 0.52 eV, and 0.80 eV by this rule, whose mean error was 0.50 eV (77% of the rises' mean size). 40% of those layers were of O, CO, Cl or F, and 75% on pure metals. A full layer can jam, since a step's products need their whole size in it, which can give a false lack of growth. Growth can be very sensitive to those sizes: making one residue 7% smaller cut one cycle's a hundredfold, and giving fragments that differ only in H their own sizes, in place of one, moved some onsets by over 200 K, in several functionals alike. The model also assumes that H crowds only H, that bare metal atoms crowd only each other, that a co-reactant's own O, N, halogen, Si, B, Al or Zn species crowd only each other (but for O beside a halide or oxide precursor), and that all the rest crowd each other. In DFT's layers those groups do crowd each other. The assumption stands in for a real layer's defects and for reactions on top of it, so the groups' amounts can add up to more than a real face holds. One further run has a single group. Where a layer was calculated in two cells, and its lone fragment binds more strongly in the wider one than in the narrower, that gain is left out, as is any smaller repulsion."}, "checks_against_measurements": ["This model missed our pass mark against published processes (70% of each outcome right, and temperatures within 50 K, better than guessing their median and 75% in order). So did an earlier version, whose cases guided its changes. It ran at its own doses, on flat faces, and is fitted to no case, but wasn't built blind to any. Growth counted, self-limited or not, at any temperature that the paper tried, unless one foreign solid stayed favoured. The figures are rev-vdW-DF2's. Its new cases are too few for a pass. Of 6 processes that grew the metal, it grew it in 3, but all of those are just old cases with one more dose. In 6 that grew an oxide or a nitride, it grew no metal, but nothing else either. For 7 precursors, its temperatures of decomposition were a mean 219 K from the published ones (42% of the absolute temperature; +162 K with its sign), or 120 K (23%; +40 K) if their carbon can become graphite, against 85 K for guessing their median. Many of the published ones are only upper bounds, and one is disputed. On the old cases, which are no test of the changes, it grew the metal in 19 of the 24 that did (RPBE in 4, and rev-vdW-DF2 in 2 if every adsorbate crowds every other), and wrongly in 3 of the 11 that didn't. It was off by 78 K (16%; +58 K) in 18 lowest reported temperatures of growth, against 47 K for guessing, and by 267 K (50%; +255 K) in 8 of decomposition, or 126 K (24%; +37 K) with graphite, against 86 K. Temperatures outside 50 to 650 °C count as those ends, and without graphite 9 of the 15 precursors didn't decompose below 650 °C. Most of the processes that grew the metal burn the ligands of Ru, Rh or Ir, and none confirms the model's growth from a chloride, or of a silicide or an aluminide.", "The model also missed our pass mark on published processes for Co, Cu, Ni, Pt, W and four nitrides, with no silicide or aluminide among them. They were listed beforehand, but the model was then changed after runs on closely related cycles, and a few weren't calculated. In rev-vdW-DF2 it grew the metal in 13 of 15 that did (7 if every adsorbate crowds every other, and 4 in RPBE), though two of those were only a Cu precursor's own decomposition. The count stayed at 13 until more of nitrogen's steps were added, which made it 14, but that came after these results had been seen, so the gain is no test. It grew the metal in just 2 of 12 more that had been set aside as poorer tests. It grew a conducting nitride in 2 of 10 that did, and only from 450 °C. Of 28 that gave an oxide, another nitride or nothing, it wrongly grew the conductor in 11 (4 with that crowding), and nothing in 14. With O₂ or O₃ as the only co-reactant, all 12 processes of Co, Cu, Ni and W really gave oxides, but it gave the metal in 7. It was off by a mean 122 K (23% of the absolute temperature; +89 K with its sign) in 11 lowest reported temperatures of growth, most of all on the nitrides, against 79 K for guessing their median. In 11 temperatures of decomposition, many only bounds and none on Cu or Ni, it was off by 264 K (51%; +264 K), or 135 K (26%; +84 K) with graphite, against 66 K. Those figures count as 650 °C the 2 that didn't grow below that, and the 7 that didn't decompose (1 with graphite).", "Against the tabulated enthalpies of 26 whole reactions of 12 precursors (halides, carbonyls and RuO₄), for each molecule of precursor, the mean absolute error was 1.57 eV (47% of the mean size) in rev-vdW-DF2, 1.59 (47%) in r²SCAN+rVV10, 1.94 (57%) in optB88-vdW and 1.76 (52%) in RPBE. Every one was too far uphill in every method, so the methods' spread doesn't show this error. VASP repeated three of them in all but RPBE, and was a further 0.05 to 0.36 eV uphill (2% to 13% of the error). In rev-vdW-DF2, 93 differences between them of over 0.3 eV (5.1 on average) were 15% off, and 95% had the right sign. So rev-vdW-DF2 missed our pass mark (0.5 eV and 15%). For 3 that burn two precursors' ligands, the mean absolute error was 5.53 eV (8.9% of the mean size) in rev-vdW-DF2, 4.46 (7.1%) in r²SCAN+rVV10, 5.67 (9.1%) in optB88-vdW and 4.88 (7.8%) in RPBE. So rev-vdW-DF2 missed our pass mark (the same).", "Against 15 barriers of small molecules on Ru, Rh, Ir and NiAl, derived from measurements (three are those of functionals that match molecular beams, one of them RPBE), the mean absolute error was 0.41 eV (46% of the mean size) in rev-vdW-DF2, 0.50 (55%) in r²SCAN+rVV10, 0.35 (39%) in optB88-vdW and 0.16 (18%) in RPBE. On average rev-vdW-DF2 put the 7 from the gas 0.56 eV (77%) too low, the 5 splittings on the surface 0.29 eV (31%) too low and the 3 recombinations 0.28 eV (22%) too high. In rev-vdW-DF2, 29 differences between them of over 0.2 eV (0.87 on average) were 58% off, and 86% had the right sign. So rev-vdW-DF2 missed our pass mark (0.2 eV and 25%, with differences under 50% off and 85% right in sign). RPBE met it. Trends between faces are barely tested. No measured case had a halogen, a precursor or a large ligand, or was on Mo or a silicide.", "Against 9 binding energies of H, O and small molecules on Ru, Rh and Ir, derived from measurements, the mean absolute error was 0.33 eV (29% of the mean size) in rev-vdW-DF2, 0.49 (43%) in r²SCAN+rVV10, 0.33 (29%) in optB88-vdW and 0.29 (25%) in RPBE. In rev-vdW-DF2, all of them were too strong. RPBE's error is mostly that of NH₃ and two alkanes, which it binds too weakly or not at all. In rev-vdW-DF2, 7 differences between them of over 0.2 eV (0.61 on average) were 25% off, and 100% had the right sign. So rev-vdW-DF2 missed our pass mark (0.2 eV and 25%, with differences under 50% off and 85% right in sign). Trends between faces are barely tested. No measured case had a halogen, a precursor or a large ligand, or was on Mo or a compound."], "this_network": {"fragments": 85, "steps": {"with a saddle": 114, "with no saddle on their lowest proposed path": 1, "with an estimated top": 2}, "layers": 15}, "how_steps_are_given": "Each functional's list is the reaction energy and the barrier (electronic, in eV), and log10 of the rate constant per second at 200, 300 and 400 °C. All are for the bare face, and count from reactants that lie apart, so crowding changes them. A rate is the constant times each reactant's coverage, and a landing's is for one site at its dose's pressure. The bonds and the prefactor are rev-vdW-DF2's, and the prefactor goes with the electronic barrier at 300 °C. The lists of fastest steps rank only scissions, chosen transfers and desorption, and not additions or most other reverse steps, which may be faster.", "cycle": {"simulation": "rev-vdW-DF2's at 400 °C", "outcome": "no growth of ScSi, with solid SiC favoured", "route": "A closed route for one unit of film, which doesn't run at any useful rate. It's pieced together from the commonest steps in any of that simulation's cycles, with a preference for taking up a co-reactant and for ordinary by-products.", "net": {"reaction": "Sc(acac)3(g) + SiH4(g) → ScSi(s) + 9/4 CH3C(O)CHCCH2(g) + 15/4 CO(g) + 23/4 H2(g)", "electronic energy, and free energy at 200, 300 and 400 °C with each gas at 1 bar, in eV": {"rev-vdW-DF2": [14.67, 6.46, 5.02, 3.57], "r²SCAN+rVV10": [15.94, 7.73, 6.29, 4.85], "optB88-vdW": [14.7, 6.49, 5.05, 3.6], "RPBE": [12.99, 4.78, 3.34, 1.9]}, "agreement": "The functionals agree on the sign at 300 °C, where they differ by up to 2.95 eV, or 60% of its mean size.", "by_other_methods": {"about": "Enthalpy at 298 K, partly from measurement. The gases and the solid's free atoms are in each method, in Gaussians, with rev-vdW-DF2's vibrations. The atoms condense by their elements' measured enthalpies of sublimation (CRC Handbook, 2000), and a compound forms from its elements in rev-vdW-DF2. It has no spin–orbit coupling, whose lowering of a heavy atom would put deposition further downhill. No rate or simulation uses it. Against the tabulated enthalpies of 12 reductions of gaseous halides and oxides by H₂, the mean absolute error was 0.46 eV (20% of the mean size) in ωB97M-V, 0.55 (23%) in ωB97M(2) and 0.35 (15%) in CCSD(T). So ωB97M-V missed our pass mark (0.5 eV and 15%). On the 26 reactions by which the slabs' methods were checked, the mean absolute error was 0.72 eV (21% of the mean size) in ωB97M-V, 0.85 (25%) in ωB97M(2) and 0.32 (9.4%) in CCSD(T). On the 3 that burn ligands, the mean absolute error was 1.68 eV (2.7% of the mean size) in ωB97M-V, 1.68 (2.7%) in ωB97M(2) and 0.32 (2.1%) in CCSD(T) (on the 1 that gave a value). No scored case had Rh or Ir.", "enthalpy_at_25_°C_eV": {"ωB97M-V": 12.81, "ωB97M(2)": 12.84}}}, "doses": [{"dose": "Sc(acac)3", "sum": "Sc(acac)3(g) + Si* → ScSi(s) + 3 CH2C(O)CHC(CH2)O* + 3 H2(g)", "steps": [{"step": "Sc(acac)3(g) → Sc(acac)3*", "rev-vdW-DF2": [-5.42, 0.0, 3.6, 3.6, 3.6], "r²SCAN+rVV10": [-5.61, 0.0, 3.6, 3.6, 3.6], "optB88-vdW": [-5.84, 0.0, 3.6, 3.6, 3.6], "RPBE": [-2.2, 0.0, 3.6, 3.6, 3.6]}, {"step": "Sc(acac)3* → Sc(CH3C(O)CHC(CH2)O)(acac)2* + H*", "rev-vdW-DF2": [-0.34, 0.74, 6.8, 7.9, 8.8], "r²SCAN+rVV10": [-0.44, 0.74, 6.8, 7.9, 8.8], "optB88-vdW": [-0.41, 0.76, 6.6, 7.7, 8.6], "RPBE": [-0.27, 0.88, 5.3, 6.7, 7.7], "bonds_at_the_saddle": "C–H 1.70 Å", "log10_prefactor": 14.5}, {"step": "Sc(CH3C(O)CHC(CH2)O)(acac)2* → Sc(acac)2* + CH3C(O)CHC(CH2)O*", "rev-vdW-DF2": [-0.99, 0.8, 4.4, 5.9, 6.9], "r²SCAN+rVV10": [-0.99, 0.96, 2.7, 4.5, 5.7], "optB88-vdW": [-0.93, 0.83, 4.1, 5.6, 6.7], "RPBE": [-1.01, 0.62, 6.3, 7.4, 8.2], "bonds_at_the_saddle": "Sc–O 4.12 Å", "log10_prefactor": 12.9}, {"step": "Sc(acac)2* → Sc(CH3C(O)CHC(CH2)O)(acac)* + H*", "rev-vdW-DF2": [-0.4, 0.81, 5.7, 7.0, 7.9], "r²SCAN+rVV10": [-0.47, 0.87, 5.1, 6.5, 7.5], "optB88-vdW": [-0.43, 0.82, 5.7, 7.0, 7.9], "RPBE": [-0.39, 0.89, 4.8, 6.3, 7.3], "bonds_at_the_saddle": "C–H 1.70 Å", "log10_prefactor": 14.1}, {"step": "Sc(CH3C(O)CHC(CH2)O)(acac)* → Sc(acac)* + CH3C(O)CHC(CH2)O*", "note": "Its top isn't a converged saddle, but is held where a learned potential's was.", "rev-vdW-DF2": [1.77, 2.2, -10.4, -6.4, -3.6], "r²SCAN+rVV10": [1.78, 2.45, -13.1, -8.6, -5.5], "optB88-vdW": [1.82, 2.2, -10.4, -6.4, -3.6], "RPBE": [1.51, 2.55, -14.2, -9.5, -6.2], "log10_prefactor": 12.9}, {"step": "Sc(acac)* → Sc(CH3C(O)CHC(CH2)O)* + H*", "rev-vdW-DF2": [0.2, 0.8, 5.5, 6.7, 7.6], "r²SCAN+rVV10": [0.3, 0.91, 4.3, 5.7, 6.8], "optB88-vdW": [0.1, 0.81, 5.4, 6.6, 7.5], "RPBE": [0.79, 0.98, 3.5, 5.1, 6.2], "bonds_at_the_saddle": "C–H 1.58 Å", "log10_prefactor": 13.8}, {"step": "Sc(CH3C(O)CHC(CH2)O)* → Sc* + CH3C(O)CHC(CH2)O*", "rev-vdW-DF2": [1.56, 1.9, -7.1, -3.5, -0.9], "r²SCAN+rVV10": [1.59, 1.96, -7.7, -4.0, -1.3], "optB88-vdW": [1.55, 1.86, -6.7, -3.1, -0.6], "RPBE": [1.14, 1.51, -2.9, 0.0, 2.0], "bonds_at_the_saddle": "Sc–O 4.19 Å", "log10_prefactor": 13.3}, {"step": "CH3C(O)CHC(CH2)O* → CH2C(O)CHC(CH2)O* + H*", "times": "3", "rev-vdW-DF2": [-0.09, 0.77, 5.9, 7.0, 7.8], "r²SCAN+rVV10": [-0.08, 0.84, 5.1, 6.4, 7.3], "optB88-vdW": [-0.13, 0.8, 5.6, 6.8, 7.6], "RPBE": [0.09, 1.03, 3.2, 4.8, 5.9], "bonds_at_the_saddle": "C–H 1.70 Å", "log10_prefactor": 13.8}, {"step": "2 H* → H2*", "times": "3", "rev-vdW-DF2": [0.55, 1.13, 2.1, 4.2, 5.7], "r²SCAN+rVV10": [0.62, 1.21, 1.3, 3.5, 5.1], "optB88-vdW": [0.6, 1.19, 1.5, 3.7, 5.2], "RPBE": [0.55, 1.19, 1.5, 3.7, 5.2], "bonds_at_the_saddle": "H–H 1.36 Å", "log10_prefactor": 14.1}, {"step": "H2* → H2(g)", "times": "3", "rev-vdW-DF2": [0.22, 0.22, 11.9, 12.1, 12.3], "r²SCAN+rVV10": [0.24, 0.24, 11.7, 11.9, 12.1], "optB88-vdW": [0.22, 0.22, 11.8, 12.1, 12.2], "RPBE": [0.05, 0.05, 13.0, 13.1, 13.1], "log10_prefactor": 14.0}, {"step": "Sc* → Sc(s)", "reaction_energy_eV": {"rev-vdW-DF2": -1.38, "r²SCAN+rVV10": -1.45, "optB88-vdW": -1.35, "RPBE": -1.39}}, {"step": "Sc(s) + Si* → ScSi(s)", "reaction_energy_eV": {"rev-vdW-DF2": -1.31, "r²SCAN+rVV10": -1.31, "optB88-vdW": -1.24, "RPBE": -1.1}}]}, {"dose": "SiH4", "sum": "3 CH2C(O)CHC(CH2)O* + SiH4(g) → 9/4 CH3C(O)CHCCH2(g) + 15/4 CO(g) + 11/4 H2(g) + Si*", "steps": [{"step": "CH2C(O)CHC(CH2)O* → CH2CCHC(CH2)O* + O*", "times": "3/4", "rev-vdW-DF2": [0.09, 1.64, -3.8, -0.9, 1.2], "r²SCAN+rVV10": [0.17, 1.86, -6.0, -2.8, -0.4], "optB88-vdW": [-0.01, 1.6, -3.2, -0.5, 1.5], "RPBE": [0.09, 1.86, -6.0, -2.7, -0.4], "bonds_at_the_saddle": "C–O 1.81 Å", "log10_prefactor": 13.6}, {"step": "CH2CCHC(CH2)O* → CH2C(O)CHCCH* + H*", "times": "3/4", "rev-vdW-DF2": [-0.01, 1.08, 2.5, 4.2, 5.5], "r²SCAN+rVV10": [0.04, 1.2, 1.1, 3.1, 4.5], "optB88-vdW": [0.06, 1.2, 1.1, 3.1, 4.5], "RPBE": [0.23, 1.35, -0.5, 1.8, 3.4], "bonds_at_the_saddle": "C–H 1.57 Å", "log10_prefactor": 13.7}, {"step": "CH2C(O)CHCCH* → CH2C(O)CHCC* + H*", "times": "3/4", "rev-vdW-DF2": [0.26, 1.1, 3.4, 5.2, 6.5], "r²SCAN+rVV10": [0.2, 1.13, 3.1, 5.0, 6.3], "optB88-vdW": [0.14, 1.01, 4.3, 5.9, 7.1], "RPBE": [0.19, 1.09, 3.5, 5.3, 6.5], "bonds_at_the_saddle": "C–H 1.78 Å", "log10_prefactor": 14.9}, {"step": "CH2C(O)CHCC* → CH2CCHCC* + O*", "times": "3/4", "rev-vdW-DF2": [0.0, 1.35, -0.5, 1.9, 3.6], "r²SCAN+rVV10": [0.09, 1.44, -1.4, 1.2, 3.0], "optB88-vdW": [-0.08, 1.39, -0.9, 1.6, 3.3], "RPBE": [-0.1, 1.56, -2.7, 0.1, 2.1], "bonds_at_the_saddle": "C–O 1.80 Å", "log10_prefactor": 13.8}, {"step": "CH2CCHCC* → CHCCHCC* + H*", "times": "3/4", "rev-vdW-DF2": [0.14, 1.05, 3.7, 5.4, 6.6], "r²SCAN+rVV10": [0.13, 1.13, 2.8, 4.6, 5.9], "optB88-vdW": [0.11, 1.0, 4.1, 5.7, 6.9], "RPBE": [0.18, 1.02, 4.0, 5.6, 6.8], "bonds_at_the_saddle": "C–H 1.74 Å", "log10_prefactor": 14.6}, {"step": "CHCCHCC* → CCCHCC* + H*", "times": "3/4", "rev-vdW-DF2": [0.07, 0.92, 4.6, 6.1, 7.2], "r²SCAN+rVV10": [0.06, 0.99, 3.8, 5.5, 6.6], "optB88-vdW": [0.01, 0.9, 4.8, 6.3, 7.3], "RPBE": [0.04, 0.96, 4.2, 5.7, 6.9], "bonds_at_the_saddle": "C–H 1.80 Å", "log10_prefactor": 14.2}, {"step": "CCCHCC* → CHCC* + C2*", "times": "3/4", "rev-vdW-DF2": [-0.17, 1.14, 1.6, 3.6, 5.1], "r²SCAN+rVV10": [-0.28, 1.15, 1.6, 3.6, 5.1], "optB88-vdW": [-0.17, 1.2, 1.0, 3.1, 4.6], "RPBE": [-0.07, 1.33, -0.4, 2.0, 3.7], "bonds_at_the_saddle": "C–C 1.84 Å", "log10_prefactor": 13.7}, {"step": "CHCC* → C2* + CH*", "times": "3/4", "rev-vdW-DF2": [0.28, 1.37, -1.5, 1.0, 2.7], "r²SCAN+rVV10": [0.22, 1.41, -1.9, 0.6, 2.4], "optB88-vdW": [0.27, 1.41, -1.9, 0.6, 2.4], "RPBE": [0.32, 1.49, -2.7, -0.1, 1.8], "bonds_at_the_saddle": "C–C 2.10 Å", "log10_prefactor": 13.0}, {"step": "SiH4(g) → SiH4*", "rev-vdW-DF2": [-1.08, 0.0, 5.2, 5.1, 5.1], "r²SCAN+rVV10": [-1.17, 0.0, 5.2, 5.1, 5.1], "optB88-vdW": [-1.11, 0.0, 5.2, 5.1, 5.1], "RPBE": [-0.63, 0.0, 5.2, 5.1, 5.1]}, {"step": "C2* → 2 C*", "times": "3/2", "rev-vdW-DF2": [1.3, 2.56, -14.0, -9.3, -6.0], "r²SCAN+rVV10": [1.4, 2.66, -15.1, -10.2, -6.8], "optB88-vdW": [1.31, 2.5, -13.4, -8.8, -5.6], "RPBE": [1.6, 2.55, -13.9, -9.2, -5.9], "bonds_at_the_saddle": "C–C 2.31 Å", "log10_prefactor": 13.2}, {"step": "SiH4* → SiH3* + H*", "rev-vdW-DF2": [-0.27, 0.28, 10.5, 11.0, 11.2], "r²SCAN+rVV10": [-0.27, 0.33, 10.0, 10.5, 10.8], "optB88-vdW": [-0.31, 0.3, 10.3, 10.7, 11.1], "RPBE": [-0.31, 0.31, 10.3, 10.7, 11.0], "bonds_at_the_saddle": "Si–H 2.06 Å", "log10_prefactor": 13.4}, {"step": "SiH3* → SiH2* + H*", "rev-vdW-DF2": [-0.17, 0.23, 10.7, 10.9, 11.1], "r²SCAN+rVV10": [-0.18, 0.24, 10.5, 10.8, 11.0], "optB88-vdW": [-0.1, 0.31, 9.8, 10.2, 10.5], "RPBE": [-0.03, 0.41, 8.7, 9.3, 9.7], "bonds_at_the_saddle": "Si–H 1.97 Å", "log10_prefactor": 12.9}, {"step": "SiH2* → SiH* + H*", "rev-vdW-DF2": [-0.46, 0.2, 11.2, 11.6, 11.8], "r²SCAN+rVV10": [-0.52, 0.22, 11.0, 11.4, 11.7], "optB88-vdW": [-0.5, 0.22, 11.1, 11.5, 11.7], "RPBE": [-0.5, 0.22, 11.0, 11.4, 11.7], "bonds_at_the_saddle": "Si–H 2.05 Å", "log10_prefactor": 13.3}, {"step": "SiH* → Si* + H*", "rev-vdW-DF2": [-0.17, 0.4, 9.0, 9.7, 10.2], "r²SCAN+rVV10": [-0.24, 0.42, 8.8, 9.5, 10.1], "optB88-vdW": [-0.21, 0.41, 8.9, 9.6, 10.1], "RPBE": [-0.25, 0.41, 8.9, 9.6, 10.2], "bonds_at_the_saddle": "Si–H 2.40 Å", "log10_prefactor": 13.2}, {"step": "CH* → C* + H*", "times": "3/4", "rev-vdW-DF2": [0.51, 1.23, 0.9, 3.0, 4.5], "r²SCAN+rVV10": [0.59, 1.33, -0.1, 2.2, 3.8], "optB88-vdW": [0.5, 1.21, 1.2, 3.2, 4.7], "RPBE": [0.7, 1.29, 0.3, 2.5, 4.1], "bonds_at_the_saddle": "C–H 1.84 Å", "log10_prefactor": 13.8}, {"step": "CH2C(O)CHC(CH2)O* + H* → CH3C(O)CHC(CH2)O*", "times": "9/4", "rev-vdW-DF2": [0.09, 0.86, 4.1, 5.6, 6.8], "r²SCAN+rVV10": [0.08, 0.93, 3.3, 5.0, 6.2], "optB88-vdW": [0.13, 0.93, 3.3, 5.0, 6.2], "RPBE": [-0.09, 0.94, 3.2, 4.9, 6.2], "bonds_at_the_saddle": "C–H 1.70 Å", "log10_prefactor": 13.2}, {"step": "CH3C(O)CHC(CH2)O* → CH3C(O)CHCCH2* + O*", "times": "9/4", "rev-vdW-DF2": [-0.09, 1.23, 0.2, 2.4, 3.9], "r²SCAN+rVV10": [0.0, 1.3, -0.6, 1.7, 3.4], "optB88-vdW": [-0.17, 1.28, -0.3, 1.9, 3.5], "RPBE": [-0.14, 1.56, -3.3, -0.5, 1.5], "bonds_at_the_saddle": "C–O 1.73 Å", "log10_prefactor": 13.2}, {"step": "CH3C(O)CHCCH2* → CH3C(O)CHCCH2(g)", "times": "9/4", "rev-vdW-DF2": [3.72, 3.72, -19.8, -13.1, -8.3], "r²SCAN+rVV10": [3.95, 3.95, -22.3, -15.1, -10.0], "optB88-vdW": [3.85, 3.85, -21.2, -14.2, -9.3], "RPBE": [2.54, 2.54, -7.3, -2.7, 0.5], "log10_prefactor": 19.6}, {"step": "C* + O* → CO*", "times": "15/4", "rev-vdW-DF2": [0.41, 1.06, 1.9, 3.9, 5.2], "r²SCAN+rVV10": [0.43, 1.08, 1.7, 3.7, 5.0], "optB88-vdW": [0.49, 1.05, 2.0, 3.9, 5.3], "RPBE": [0.2, 0.97, 2.8, 4.6, 5.9], "bonds_at_the_saddle": "C–O 1.99 Å", "log10_prefactor": 13.2}, {"step": "CO* → CO(g)", "times": "15/4", "rev-vdW-DF2": [1.67, 1.67, -1.0, 1.9, 4.0], "r²SCAN+rVV10": [1.74, 1.74, -1.8, 1.3, 3.5], "optB88-vdW": [1.69, 1.69, -1.3, 1.8, 3.9], "RPBE": [1.16, 1.16, 4.4, 6.4, 7.8], "log10_prefactor": 16.6}, {"step": "2 H* → H2*", "times": "11/4", "values": "as above"}, {"step": "H2* → H2(g)", "times": "11/4", "values": "as above"}]}]}, "competing_reactions": {"fastest_steps_of_each_reactant_and_ligand": {"Sc(acac)3*": [{"step": "Sc(acac)3* → Sc(CH3C(O)CHC(CH2)O)(acac)2* + H*", "values": "as above"}, {"step": "Sc(acac)3* → Sc(acac)2* + acac*", "rev-vdW-DF2": [-0.85, 0.88, 4.7, 6.4, 7.5], "r²SCAN+rVV10": [-0.88, 1.04, 3.1, 5.0, 6.4], "optB88-vdW": [-0.78, 0.9, 4.6, 6.2, 7.4], "RPBE": [-0.73, 0.71, 6.6, 7.9, 8.8], "bonds_at_the_saddle": "Sc–O 3.80 Å", "log10_prefactor": 14.1}, {"step": "Sc(acac)3* + H* → Sc(acac)2* + Hacac*", "rev-vdW-DF2": [-0.1, -14.8, -9.9, -6.4], "r²SCAN+rVV10": [-0.08, 2.81, -16.6, -11.3, -7.6], "optB88-vdW": [0.04, 2.78, -16.3, -11.1, -7.4], "RPBE": [0.09, 2.8, -16.5, -11.3, -7.6], "bonds_at_the_saddle": "Sc–O 4.11 Å, O–H 1.32 Å", "log10_prefactor": 13.4}, {"step": "Sc(acac)3* → Sc(acac)3(g)", "rev-vdW-DF2": [5.42, 5.42, -36.0, -25.8, -18.7], "r²SCAN+rVV10": [5.61, 5.61, -38.0, -27.4, -20.1], "optB88-vdW": [5.84, 5.84, -40.5, -29.5, -21.8], "RPBE": [2.2, 2.2, -1.7, 2.5, 5.4], "log10_prefactor": 21.8}], "SiH4*": [{"step": "SiH4* → SiH3* + H*", "values": "as above"}, {"step": "SiH4* → SiH4(g)", "rev-vdW-DF2": [1.08, 1.08, 4.1, 6.0, 7.4], "r²SCAN+rVV10": [1.17, 1.17, 3.1, 5.2, 6.7], "optB88-vdW": [1.11, 1.11, 3.8, 5.8, 7.2], "RPBE": [0.63, 0.63, 8.9, 10.0, 10.8], "log10_prefactor": 15.6}], "acac*": [{"step": "acac* → CH3C(O)CHC(CH2)O* + H*", "rev-vdW-DF2": [-0.48, 0.62, 7.4, 8.3, 9.0], "r²SCAN+rVV10": [-0.55, 0.7, 6.5, 7.6, 8.4], "optB88-vdW": [-0.56, 0.6, 7.6, 8.5, 9.1], "RPBE": [-0.55, 0.67, 6.8, 7.8, 8.6], "bonds_at_the_saddle": "C–H 1.61 Å", "log10_prefactor": 13.7}]}, "the_precursor_alone": {"about": "One dose and purge of the precursor on the clean face at 400 °C, in rev-vdW-DF2's simulation.", "gases_given_off_less_taken_up_per_nm2": {"H2(g)": 1.6, "Sc(acac)3(g)": -1.0}, "left_on_each_nm2": {"Sc(CH3C(O)CHC(CH2)O)(acac)*": 1.0, "CH2C(O)CHC(CH2)O*": 1.0}, "one_of_its_routes": "Sc(acac)3(g) → Sc(CH3C(O)CHC(CH2)O)(acac)* + CH2C(O)CHC(CH2)O* + 3/2 H2(g)", "steps": [{"step": "Sc(acac)3(g) → Sc(acac)3*", "values": "as above"}, {"step": "Sc(acac)3* → Sc(CH3C(O)CHC(CH2)O)(acac)2* + H*", "values": "as above"}, {"step": "Sc(CH3C(O)CHC(CH2)O)(acac)2* → Sc(acac)2* + CH3C(O)CHC(CH2)O*", "values": "as above"}, {"step": "Sc(acac)2* → Sc(CH3C(O)CHC(CH2)O)(acac)* + H*", "values": "as above"}, {"step": "CH3C(O)CHC(CH2)O* → CH2C(O)CHC(CH2)O* + H*", "values": "as above"}, {"step": "2 H* → H2*", "times": "3/2", "values": "as above"}, {"step": "H2* → H2(g)", "times": "3/2", "values": "as above"}]}, "by_thermodynamics": {"about": "Each reactant's most favourable overall reaction by itself or with the film, whatever its rate, among the calculated solids and this network's gases, by rev-vdW-DF2's free energy at 300 °C.", "Sc(acac)3": {"reaction": "27/2 ScSi(s) + Sc(acac)3(g) → 2 Sc2O3(s) + 21/2 ScH2(s) + 27/2 SiC(s) + 3/2 C(s)", "electronic energy, and free energy at 200, 300 and 400 °C with each gas at 1 bar, in eV": {"rev-vdW-DF2": [-24.9, -23.74, -23.03, -22.34], "r²SCAN+rVV10": [-27.72, -26.56, -25.86, -25.16], "optB88-vdW": [-27.28, -26.12, -25.41, -24.72], "RPBE": [-14.41, -13.25, -12.54, -11.85]}, "agreement": "The functionals agree on the sign at 300 °C, where they differ by up to 13.32 eV, or 61% of its mean size."}, "SiH4": {"reaction": "SiH4(g) → Si(s) + 2 H2(g)", "electronic energy, and free energy at 200, 300 and 400 °C with each gas at 1 bar, in eV": {"rev-vdW-DF2": [-0.24, -0.74, -0.84, -0.94], "r²SCAN+rVV10": [-0.18, -0.69, -0.78, -0.88], "optB88-vdW": [-0.2, -0.7, -0.8, -0.9], "RPBE": [0.0, -0.51, -0.6, -0.7]}, "agreement": "The functionals agree on the sign at 300 °C, where they differ by up to 0.24 eV, or 32% of its mean size."}}, "decomposition_in_the_gas": {"method": "Single points in Gaussian bases in our DFT code, on PBE0-D3(BJ) structures, for the single steps that a search with the learned potential OrbMol-v2 found likeliest. Saddles have transition-state theory's rates, and bonds that break without one a ceiling, from rejoining at every collision. The rates are for 10 Pa of the vapour in 100 Pa of N2, and are forward ones alone, so less is lost where the products rejoin. Surfaces, chains and routes of several steps aren't counted, and can be far faster. Against 5 measured rates of silanes' and aluminium alkyls' eliminations at high pressure, the rates were off by a mean factor of 18.1 in ωB97M-V, 19.8 in PBE0-D3(BJ) and 86.0 in r²SCAN-D4. As free-energy barriers, in ωB97M-V, 8 differences between them of over 0.2 eV (0.68 on average) were 29% off, and 100% had the right sign. So ωB97M-V missed our pass mark (tenfold, with differences under 50% off and 85% right in sign). No transition metal's rate was checked, nor the slowing at low pressure. These rates aren't in the simulation.", "Sc(acac)3": {"fastest_at_400_°C": "Sc(acac)3 → Sc(CH3C(O)CHC(CH2)O)(acac) + Hacac", "log10 of a ceiling on the calculated channels' forward rate per second at 200, 300 and 400 °C": {"ωB97M-V": [-12.7, -7.0, -3.0], "PBE0-D3(BJ)": [-10.7, -5.3, -1.6], "r²SCAN-D4": [-11.4, -6.0, -2.1], "ωB97M(2)": [-13.0, -7.3, -3.2]}}, "SiH4": {"fastest_at_400_°C": "SiH4 → SiH2 + H2", "doubts": ["This molecule is one of the check's. At 837 °C and high pressure, ωB97M-V's rate for single molecules is 7.4 times too slow."], "log10 of the calculated channels' forward rate per second at 200, 300 and 400 °C": {"ωB97M-V": [-13.9, -9.4, -6.3], "PBE0-D3(BJ)": [-14.8, -10.2, -6.9], "r²SCAN-D4": [-15.2, -10.5, -7.2], "ωB97M(2)": [-14.9, -10.2, -7.0], "CCSD(T)": [-14.4, -9.8, -6.7]}}}}, "simulated_growth": {"about": "Simulated every 25 °C. Growth is the metal's atoms a nm² in the last cycle, and counts from 0.15. It's unlimited, as in chemical vapour deposition, if it's over 30 or if a dose of the precursor by itself still deposits over a quarter as much after 200 to 1,900 s of it, on the shared steps, which lack any traps or routes that this cycle's add. That deposit may then still be changing, by tenfold or more. What one reactant deposits otherwise is named at about that share, and etching is a net loss of the metal. Such rates assume an endless supply of gas. Self-limited growth needn't be saturated, since the cycle may clear the residues that stop a reactant by itself. A window is where growth is self-limited, the metal's share of the deposit is within 9 at.% of the film's, the precursor doesn't go on depositing with its residues, and no foreign solid is named. One is named only if it's favoured at the end of every dose (in unlimited growth, of the precursor's), among the elements and the incomplete set of compounds, nearly all binary, that were calculated. The face also has to hold over one atom a nm² of each of its foreign elements, even if only in whole ligands, so a solid may be favoured within a window too. Of several, the one that gains most for each of its atoms is named, though another may be more stable. All four functionals put every checked deposition from a halide, a carbonyl or RuO4 too far uphill, by about half of its enthalpy's mean size, so a lack of growth, or etching, may be false even where they agree.", "doubt": "As the precursor lands, a ligand already lets go of much of its hold on the metal, so its binding includes that, and its first barriers aren't those of the whole molecule. Whether a search finds such a form is partly chance, and can make similar precursors' binding differ by over 2 eV. The precursor's carbon has no sink in the model's main runs, so any that stays shuts the face, and limits the growth by assumption. A lack of deposition by the precursor alone, or a window's upper end, is therefore no sign that it's stable. In the other limit, if its carbon can also become graphite with no barrier, which may be too easy, the precursor alone still stops up to 650 °C in rev-vdW-DF2. Other residues, or fragments that don't reach bare C, can still shut the face, so that is no sign of stability either.", "rev-vdW-DF2": {"outcomes": {"50 °C": "no growth of ScSi, with solid Sc2O3 favoured", "75 to 650 °C": "no growth of ScSi, with solid SiC favoured"}, "°C": [100, 150, 200, 250, 300, 350, 400], "Sc in a cycle": [0, 0, 0, 0, 0, 0, 0], "Si in a cycle": [0, 0, 0, 0, 0, 0, 0], "Sc from the precursor alone, with no sink for its carbon": [0, 0, 0, 0, 0, 0, 0], "Sc from the precursor alone, if its residues can form solids, and its carbon graphite, with no barrier": [0, 0, 0, 0, 0, 0, 0], "C left in broken ligands by its first dose": [10, 10, 10, 10, 10, 10, 10], "at_400_°C_where_the_cycles_give_no_growth": {"left_on_each_nm2": {"Si*": 21, "O*": 1.1, "Sc(CH3C(O)CHC(CH2)O)(acac)*": 1.0, "CCCC*": 1.0}, "most_limiting_step": "Sc(CH3C(O)CHC(CH2)O)* → Sc* + CH3C(O)CHC(CH2)O*, in the dose and purge of SiH4. Its barrier on the bare face is 1.90 eV. Made ten times faster both ways, it raises the growth a few cycles later from 0.00043 to 0.001, the most of 22 tried that pile up no residue. Over the last 20 of 200 more cycles the mean growth is 0.00092 with that haste, and 0.00042 without. It makes a bare adatom, which real growth may not need."}}, "r²SCAN+rVV10": {"outcomes": {"50 °C": "no growth of ScSi, with solid Sc2O3 favoured", "75 to 650 °C": "no growth of ScSi, with solid SiC favoured"}, "°C": [100, 150, 200, 250, 300, 350, 400], "Sc in a cycle": [0, 0, 0, 0, 0, 0, 0], "Si in a cycle": [0, 0, 0, 0, 0, 0, 0], "Sc from the precursor alone, with no sink for its carbon": [0, 0, 0, 0, 0, 0, 0], "Sc from the precursor alone, if its residues can form solids, and its carbon graphite, with no barrier": [0, 0, 0, 0, 0, 0, 0], "C left in broken ligands by its first dose": [10, 10, 10, 10, 10, 10, 10], "at_400_°C_where_the_cycles_give_no_growth": {"left_on_each_nm2": {"Si*": 20, "Sc(CH3C(O)CHC(CH2)O)(acac)*": 1.0, "CH2C(O)CHC(CH2)O*": 0.92, "O*": 0.16}}}, "optB88-vdW": {"outcomes": {"50 to 75 °C": "no growth of ScSi, with solid Sc2O3 favoured", "100 to 650 °C": "no growth of ScSi, with solid SiC favoured"}, "°C": [100, 150, 200, 250, 300, 350, 400], "Sc in a cycle": [0, 0, 0, 0, 0, 0, 0], "Si in a cycle": [0, 0, 0, 0, 0, 0, 0], "Sc from the precursor alone, with no sink for its carbon": [0, 0, 0, 0, 0, 0, 0], "Sc from the precursor alone, if its residues can form solids, and its carbon graphite, with no barrier": [0, 0, 0, 0, 0, 0, 0], "still_changing_in_the_last_cycle": "450 °C", "C left in broken ligands by its first dose": [10, 10, 10, 10, 10, 10, 10], "at_400_°C_where_the_cycles_give_no_growth": {"left_on_each_nm2": {"Si*": 19, "Sc(CH3C(O)CHC(CH2)O)(acac)*": 1.0, "O*": 0.67, "CCCC*": 0.63}, "most_limiting_step": "2 H* → H2*, in the dose and purge of SiH4. Its barrier on the bare face is 1.19 eV. Made ten times faster both ways, it raises the growth a few cycles later from 1.6e-08 to 1.3e-07, the most of 31 tried that pile up no residue. Over the last 20 of 200 more cycles the mean growth is 3.4e-07 with that haste, and 5.9e-08 without."}}, "RPBE": {"outcomes": {"50 °C": "no growth of ScSi, with solid Sc2O3 favoured", "75 to 250 °C": "no growth of ScSi, with solid SiC favoured", "275 to 325 °C": "no growth of ScSi, with solid C favoured", "350 to 650 °C": "no growth of ScSi, with solid SiC favoured"}, "°C": [100, 150, 200, 250, 300, 350, 400], "Sc in a cycle": [0, 0, 0, 0, 0, 0, 0], "Si in a cycle": [0, 0, 0, 0, 0, 0, 0], "Sc from the precursor alone, with no sink for its carbon": [0, 0, 0, 0, 0, 0, 0], "Sc from the precursor alone, if its residues can form solids, and its carbon graphite, with no barrier": [0, 0, 0, 0, 0, 0, 0], "still_changing_in_the_last_cycle": "550 °C", "C left in broken ligands by its first dose": [10, 10, 10, 10, 10, 9.9, 9.3], "at_400_°C_where_the_cycles_give_no_growth": {"left_on_each_nm2": {"Si*": 18, "O*": 1.2, "Sc(CH3C(O)CHC(CH2)O)(acac)*": 1.1, "CCCC*": 0.86}, "most_limiting_step": "Sc(CH3C(O)CHC(CH2)O)(acac)* → Sc(acac)* + CH3C(O)CHC(CH2)O*, in the dose and purge of SiH4. Its barrier on the bare face is 2.55 eV. Made ten times faster both ways, it raises the growth a few cycles later from 1.3e-05 to 0.00013, the most of 1 tried that pile up no residue. Over the last 20 of 200 more cycles the mean growth is 0.00013 with that haste, and 1.3e-05 without."}}, "rev-vdW-DF2, if every adsorbate crowds every other": {"50 to 75 °C": "no growth of ScSi, with solid Sc2O3 favoured", "100 to 200 °C": "no growth of ScSi, with solid SiC favoured", "225 °C": "no growth of ScSi, with solid Sc2O3 favoured", "250 to 550 °C": "no growth of ScSi, with solid SiC favoured", "575 °C": "no growth of ScSi, with solid Sc2O3 favoured", "600 °C": "no growth of ScSi, with solid SiO2 favoured", "625 to 650 °C": "no growth of ScSi"}}, "one_simulated_cycle": {"about": "Cycle 100 of rev-vdW-DF2's simulation at 400 °C, on each nm². Only the largest amounts are given.", "doses": [{"dose": "Sc(acac)3", "gases_given_off_less_taken_up": {}, "left_after_its_purge": {"Si*": 21, "O*": 1.1, "Sc(CH3C(O)CHC(CH2)O)(acac)*": 1.0, "CCCC*": 1.0}, "change_in_solids": {}}, {"dose": "SiH4", "gases_given_off_less_taken_up": {}, "left_after_its_purge": {"Si*": 21, "O*": 1.1, "Sc(CH3C(O)CHC(CH2)O)(acac)*": 1.0, "CCCC*": 1.0}, "change_in_solids": {}}]}, "simulated_window_up_to_400_°C": {"rev-vdW-DF2": "none", "r²SCAN+rVV10": "none", "optB88-vdW": "none", "RPBE": "none", "agreement": "No functional has one.", "rev-vdW-DF2, if every adsorbate crowds every other": "none"}}